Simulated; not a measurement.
{"formula": "Ga2TeSe2", "space_group": "Cc", "property": "relaxed structure and formation energy", "method": {"name": "r²SCAN+rVV10", "program": "dft"}, "notes": ["A learned potential took the relaxation's first steps, and DFT finished it. No distortion of lower symmetry was looked for, except any that an order of spins or orbitals brings, so the crystal may be unstable against one.", "The values with spin–orbit coupling rest on a further run, with no atom moved. All the others leave it out.", "The hull is built from a list of measured and predicted phases of these elements, in the same method. Most of those were relaxed by a learned potential and then loosely by DFT, which in a few left the potential's cell as it was.", "A label such as Ga1 counts that element's sites, in the structure's order.", "The formation energy is relative to α-Ga, trigonal Te and trigonal Se.", "Without spin–orbit coupling, a narrow gap in r²SCAN+rVV10 of a compound of Sb, Te, Hg or Tl can be too wide as well as too narrow."], "values": {"formation_energy_eV_per_atom": -0.56, "energy_above_hull_meV_per_atom": 40, "cohesive_energy_eV_per_atom": 3.35, "band_gap_eV": 0.74, "gap_is_direct": false, "least_direct_gap_eV": 0.76, "density_g_per_cm3": 5.3, "volume_Å3_per_atom": 26.63, "magnetic_order": "none", "formation_energy_with_spin_orbit_eV_per_atom": -0.557, "band_gap_with_spin_orbit_eV": 0.7, "least_direct_gap_with_spin_orbit_eV": 0.73, "dimensions_of_bonding": 3, "is_polar": true, "nearest_neighbours_Å": {"Ga–Se": 2.45, "Ga–Te": 2.53}, "neighbours": {"Ga1": "3 Se (1 at 2.45, 1 at 2.47 and 1 at 2.49 Å) and 1 Te at 2.54 Å [GaSe₃Te tetrahedron, angles 101 to 120°]", "Ga2": "3 Se (2 at 2.46 and 1 at 2.48 Å) and 1 Te at 2.53 Å [GaSe₃Te tetrahedron, angles 104 to 117°]", "Te": "2 Ga at 2.53 and 2.54 Å (102° apart)", "Se1": "3 Ga (1 at 2.46, 1 at 2.48 and 1 at 2.49 Å)", "Se2": "3 Ga (1 at 2.45, 1 at 2.46 and 1 at 2.47 Å)"}, "shortest_distances_of_other_pairs_Å": {"Ga–Ga": 3.83}, "lowest_mixture_of_other_formulas": [{"formula": "Ga2Se3", "space_group": "Cc", "share_of_atoms": 0.667, "formation_energy_eV_per_atom": -0.694, "structure_is_from": "the Materials Project"}, {"formula": "Ga2Te3", "space_group": "Cc", "share_of_atoms": 0.333, "formation_energy_eV_per_atom": -0.382, "structure_is_from": "the Materials Project"}], "energy_above_that_mixture_meV_per_atom": 30}, "measured": ["Measured on Ga2TeSe2 (I41md): volume 28.26 Å³/atom (diffraction)."], "structure": {"cell": {"a": 11.94, "b": 6.953, "c": 7.404, "beta": 119.95}, "sites": [["Ga", "4a", 0, 0.0702, 0], ["Ga", "4a", 0.1651, 0.4156, 0.4863], ["Te", "4a", 0.22, 0.0908, 0.6638], ["Se", "4a", 0.0307, 0.415, 0.1045], ["Se", "4a", 0.3675, 0.4009, 0.1174]], "relaxed_in": "r²SCAN+rVV10", "before_relaxation": {"source": "a calculated one from the Open Quantum Materials Database", "space_group": "Cc", "cell": {"a": 12.135, "b": 7.053, "c": 7.519, "beta": 120.14}, "sites": [["Ga", "4a", 0, 0.072, 0], ["Ga", "4a", 0.1659, 0.415, 0.4884], ["Te", "4a", 0.2205, 0.0872, 0.6587], ["Se", "4a", 0.0302, 0.4175, 0.1049], ["Se", "4a", 0.3672, 0.3992, 0.1151]]}}, "notes_on_the_results": {"notes": ["Through its 1 Te and 3 Se, each Ga shares corners with 7 Ga (Ga–Se/Te–Ga 102 to 112°).", "The crystal lies 40 meV per atom above another structure of this formula, one from the Materials Project in space group I4_1md. That structure has a formation energy of −0.600 eV per atom and 28.4 Å³ per atom, and is listed with 10 atoms in its primitive cell. On its own mesh of k-points, that structure's gap is 2.1 eV in r²SCAN+rVV10. The Materials Project or the COD lists a sample in that space group.", "No moments survive from a start with parallel spins.", "The band gap is indirect, from a point near k = (0, 0.25, 0) to Γ. At their nearest, the two edges' k-points lie 0.23 Å⁻¹ apart. The least direct gap lies at Γ. Here k is in the reciprocal axes of the conventional cell."], "on_the_method": {"known_error": "On compounds with a large volume per atom in our tests, it missed measured formation enthalpies by 0.06 eV per atom and volumes by 1.7% on average. Its competing phases and elements may have used any of our builds. Put on one zero, their energies agreed within 0.13 meV per atom in nine of ten, but about one magnetic run in fifty ended in another state."}}, "run_times": {"relaxation_and_ground_state": ["The learned potential PET-MAD, first guess at the structure, which DFT may not use (10 atoms): 13 s on 4 vCPUs (AMD EPYC).", "r²SCAN+rVV10 single point, 2 runs (10 atoms): 13 s (48 k-points) and 19 s (36 k-points, spin-polarised) on 4 vCPUs (AMD EPYC).", "r²SCAN+rVV10 single point (10 atoms, 144 k-points): 9 s on 16 vCPUs (AMD EPYC).", "r²SCAN+rVV10 relaxation (10 atoms, 72 k-points, 6 steps): 17 s on 16 vCPUs (AMD EPYC).", "r²SCAN+rVV10 single point with band energies (10 atoms, 96 k-points, bands at 150 k-points): 18 s on 16 vCPUs (AMD EPYC).", "r²SCAN+rVV10 single point with band energies (10 atoms, 96 k-points, bands at 14 k-points): 26 s on 4 vCPUs (AMD EPYC).", "r²SCAN+rVV10+SOC single point with band energies (10 atoms, 48 k-points, bands at 12 k-points): 16 s on 16 vCPUs (AMD EPYC).", "Together these used 21 vCPU-minutes."]}}